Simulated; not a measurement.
{"property": "core-level binding energies and their shifts (XPS)", "surface": "Si(111), with one CH₃ on each top Si atom", "species": "F2 (fluorine), after a reaction on the surface. It is split into CH3F (with CH3 from the slab, with no bond to the surface) and F (bonded to the surface's Si). Within the adsorbate 1 F–F bond opened. Within the slab 1 Si–C bond opened.", "structure_from": "r²SCAN+rVV10 in our DFT code relaxed it, after a search with a learned potential. That search was for the whole adsorbate and met this product on the way, so other products may lie lower, and the barrier to it wasn't calculated. In that functional it lies at -6.05 eV from the clean slab and the free adsorbate.", "series": ["Core levels of the products of the adsorption of fluorinating gases on Si(111), with one CH₃ on each top Si atom, changing the gas", "Core levels of the products of the adsorption of F2 on Si(111), changing how the surface is ended"], "slab": "The slab was cut from the bulk crystal, with 3 bilayers and an H-capped back. The lowest bilayer and its H are held. Here its cell has 54 Si, 36 H, 9 C and 2 F in all, on 1.15 nm², which makes 0.87 of the added species per nm².", "definition": "A binding energy is the energy that takes one electron out of that atom's core shell, with the other electrons relaxed and the nuclei held, as in the main line of an X-ray photoelectron spectrum (XPS). It counts from the clean face's vacuum level, with the substrate's own lines held where they are on the clean face, as spectra are aligned in practice. A measured spectrum counts from the sample's Fermi level, and so lies several eV lower, so it's the distances between the lines here, the substrate's included, that compare with one. A shift is this line less the other, so that a positive one is a higher binding energy. Its initial-state part is the change in the depth of the shell's Kohn–Sham level without a hole, and its final-state part is the rest, which is negative where the hole is better screened. Satellites, multiplets and vibrations are left out.", "method": "Plane-wave PAW DFT in VASP 6.6.1, in r²SCAN, HSE06 and PBEsol, all on that one structure, with a cutoff of 450 eV, real-space projectors, Gaussian smearing of 0.05 eV, a shifted 2×2 mesh, and the Coulomb kernel cut off across the vacuum. The PAW files are Si_GW, H, C and F. Each energy is the difference of two self-consistent total energies, with and without the hole (ΔSCF). The hole is spherical and has no spin, and the rest of the core is frozen. The runs have no spin. The electron leaves the slab. Our own classical correction turns the thin slab, with a hole in every cell, into a thick solid with one hole. It treats the hole as a charge in a layered dielectric (after Komsa and Pasquarello, Phys. Rev. Lett. 110, 095505, 2013), whose permittivity is the slab's own answer to a field in r²SCAN. With a hole the bands' fillings are held, with few or no empty bands, so VASP's warnings of too few bands and of their order are expected. The energy is minimised until a step gains under 3 meV, or for at most 16 steps (twice, if those still gain over 30), in PBEsol from the ground state's orbitals, and then in each other functional from the last one's. That aims at the state which grows out of the ground state, though where the hole pulls an empty level down, electrons can drift into it. HSE06 took one point of that mesh, plus r²SCAN's change from there to the whole mesh. Charges are Bader's, from critic2, and count the hole's own. They're only a rough guide to a shift, since a hole makes its atom's basin swell, and the border between two atoms of one element moves easily. So a species' gain of Bader electrons overstates what the hole draws from the slab, most of all where its atom is bonded to the surface. A bond here is a distance within about 0.4 Å of the sum of two covalent radii.", "scale": "The calculation gives only differences, so each functional is made to match one measured line of each element, which no shift depends on: F 1s at 694.31 eV in HF gas (as given by Beach, 1985); Si 2p3/2 at 107.1 eV in SiH4 gas (our estimate from the 107.3 eV that Ozaki et al., 2016 give for Si 2p, which we take for the doublet's centre); C 1s at 290.84 eV in CH4 gas (as given by Wang and Chong, 2025).", "known_errors": "Our lab check was on bare and ended faces of Si, Ge, diamond and SiC, small organic molecules on Si and Ge, and bare III–V faces. r²SCAN missed 31 measured shifts between two lines of one element in one sample by 0.12 eV on average, or 25% of their mean size (HSE06 by 0.12 eV and PBEsol by 0.14 eV), and by 0.6 at most, and had the right sign in 24 of the 25 of 0.2 eV or more. It missed 6 distances between lines of unlike elements by 0.17 eV on average, or 0.06% (HSE06 by 0.16 eV and PBEsol by 0.24 eV), and by 0.3 at most. In a change of those from one species or surface to another it missed by 0.23 eV, or 25% of the changes' mean size. That met our own marks. On the molecules by which we chose the PAW files, r²SCAN's shifts differed on average from those of all-electron PySCF, whose whole core relaxes, by 0.03 eV for F (3%; 8 molecules; 0.01 eV in the final-state part alone), 0.18 eV for Si (7%; 6 molecules; 0.11 eV in the final-state part alone) and 0.05 eV for C (1%; 10 molecules; 0.03 eV in the final-state part alone). In tests on a few insulators and semiconductors, a line moved by 0.03 eV on average and 0.16 at most with the holes twice as far apart, at the same coverage (21 holes, in PBEsol); by 0.03 eV on average and 0.10 at most with a thicker slab (9 holes, in PBEsol); by 0.01 eV on average and 0.08 at most with a finer k-mesh (15 holes, in PBEsol); by 0.03 eV on average and 0.13 at most with a cutoff of 600 eV and exact projectors (9 holes, in r²SCAN). No shift of a surface species from a free molecule was checked against measurements, and such a one also has the error of the face's vacuum level. The lines are for this coverage, and include the field of the species in the other cells. In three PBEsol tests outside metals, a quarter of the coverage moved a line by 0.14 to 0.37 eV, or 14 to 27% of the species' change to the vacuum level. A line also depends on its structure: bonds 0.02 Å shorter moved one molecule's Hf 4f by 0.22 eV.", "substrate": {"about": "Its own lines are of a hole on one atom near the clean slab's middle, which is only 5 Å under its outermost atoms, moved by their initial-state shifts to the mean of that element's atoms there.", "binding_energy_eV": {"Si 2p3/2": {"r²SCAN": 103.05, "HSE06": 103.15, "PBEsol": 103.2}}, "electronic_permittivity_in_the_slab's_middle_in_r²SCAN": 10.7, "change_of_the_vacuum_level_from_the_clean_face's_in_r²SCAN_eV": 0.11}, "lines": [{"line": "F 1s", "atom": "F1", "which_is": "F, bonded to Si of the surface", "atoms_like_it_with_itself": 1, "bond_lengths_ang": {"surface Si": [1.64]}, "height_over_the_clean_face's_outermost_heavy_atom_ang": -0.4, "binding_energy_eV": {"r²SCAN": 689.48, "HSE06": 689.38, "PBEsol": 689.4}, "shifts": [{"from": "free F2's F bonded to F", "eV": {"r²SCAN": -7.27, "HSE06": -7.36, "PBEsol": -7.44}, "initial-state_part_in_r²SCAN_eV": -3.87, "final-state_part_in_r²SCAN_eV": -3.4}], "in_r²SCAN": {"bader_charge_without_and_with_the_hole_e": [-0.88, -0.08], "species'_gain_of_bader_electrons_with_the_hole": 0.2, "correction_for_the_hole's_images_already_included_eV": 2.6}}, {"line": "F 1s", "atom": "F2", "which_is": "F, bonded to C of the surface", "atoms_like_it_with_itself": 1, "bond_lengths_ang": {"surface C": [1.39]}, "height_over_the_clean_face's_outermost_heavy_atom_ang": 2.3, "binding_energy_eV": {"r²SCAN": 691.17, "HSE06": 691.13, "PBEsol": 691.24}, "shifts": [{"from": "free F2's F bonded to F", "eV": {"r²SCAN": -5.57, "HSE06": -5.61, "PBEsol": -5.6}, "initial-state_part_in_r²SCAN_eV": -3.75, "final-state_part_in_r²SCAN_eV": -1.82}], "in_r²SCAN": {"bader_charge_without_and_with_the_hole_e": [-0.67, 0.07], "species'_gain_of_bader_electrons_with_the_hole": 0.28, "correction_for_the_hole's_images_already_included_eV": 3.35}}, {"line": "Si 2p3/2", "atom": "Si3", "which_is": "surface Si bonded to 3 Si, and to F of the species", "atoms_like_it_with_itself": 1, "bond_lengths_ang": {"Si": [2.35, 2.35, 2.35], "species F": [1.64]}, "height_over_the_clean_face's_outermost_heavy_atom_ang": -2.0, "binding_energy_eV": {"r²SCAN": 104.21, "HSE06": 104.31, "PBEsol": 104.24}, "shifts": [{"from": "the substrate's own line", "eV": {"r²SCAN": 1.16, "HSE06": 1.16, "PBEsol": 1.03}, "initial-state_part_in_r²SCAN_eV": 0.8, "final-state_part_in_r²SCAN_eV": 0.36}], "in_r²SCAN": {"bader_charge_without_and_with_the_hole_e": [0.58, -0.36], "correction_for_the_hole's_images_already_included_eV": 2.44}}, {"line": "C 1s", "atom": "C4", "which_is": "surface C bonded to 3 H, and to F of the species", "atoms_like_it_with_itself": 1, "bond_lengths_ang": {"H": [1.09, 1.09, 1.09], "species F": [1.39]}, "height_over_the_clean_face's_outermost_heavy_atom_ang": 2.6, "binding_energy_eV": {"r²SCAN": 291.91, "HSE06": 291.93, "PBEsol": 291.81}, "in_r²SCAN": {"bader_charge_without_and_with_the_hole_e": [0.54, -0.44], "correction_for_the_hole's_images_already_included_eV": 3.39}}], "agreement_of_the_functionals": {"shifts_whose_sign_they_agree_on": 3, "shifts_whose_sign_they_disagree_on": 0, "their_mean_span": "0.11 eV, or 2% of the shifts' mean size"}, "clean_face's_top_atoms'_binding_energies_in_r²SCAN_eV": ["C bonded to 3 H and Si, 0.0 Å deep: 288.08", "Si bonded to C and 3 Si, 1.9 Å deep: 103.33", "Si bonded to 4 Si, 2.7 Å deep: 102.95"], "structure": {"about": "In Å, with z along the outward normal. The atoms with lines are numbered, and the rest of the species and the slab's nearest atoms follow.", "cell_ang": [[11.531, 0.0, 0.0], [-5.766, 9.986, 0.0], [0.0, 0.0, 25.0]], "atoms": ["F1 0.00 0.00 0.00", "F2 -1.42 -0.40 2.62", "Si3 -0.03 0.00 -1.64", "C4 -0.07 -0.47 2.93", "H 0.37 -1.32 2.40", "H 0.04 -0.60 4.00", "H 0.41 0.45 2.60", "Si 1.91 1.12 -2.36", "Si -1.97 1.11 -2.35", "Si -0.03 -2.24 -2.35", "H -3.12 -0.70 0.75", "H -1.54 -2.34 0.73", "H 2.73 -0.08 0.71", "H -1.38 2.41 0.73", "H 0.88 2.96 0.71", "H -3.55 1.00 0.73", "H 2.13 -2.30 0.71", "C -3.84 0.01 0.36"]}, "run_times": ["the ground state of a slab in VASP, in PBEsol and then r²SCAN, with its answer to a field (101 atoms): 685 s on 16 vCPUs (AMD EPYC).", "the ground state of a slab in VASP, in PBEsol and then r²SCAN and then HSE06 (101 atoms): 698 s on 16 vCPUs (AMD EPYC).", "a core hole of a slab in VASP, in PBEsol and then r²SCAN, 4 runs (101 atoms): 262 to 410 s each on 16 vCPUs (AMD EPYC, Intel Xeon).", "a core hole of a slab in VASP, in PBEsol and then r²SCAN and then HSE06, 4 runs (101 atoms): 370 to 582 s each on 16 vCPUs (AMD EPYC, Intel Xeon)."]}